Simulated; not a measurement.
{"material": "amorphous SiO₂/largely crystalline HfO₂ with an oxide layer of 75% Mo and 25% Ge", "family": "dipole layers between amorphous silica and largely crystalline hafnia", "design": {"dopant": "Ge", "codopant": "Mo", "share": 75}, "added_cations_1e14_per_cm2": {"Ge": 1.81, "Mo": 5.44}, "method": "Learned potentials made this structure. NEP89 quenched the two films, and PET-MAD relaxed them, and then, with every mass set to 25 u, melted the middle of the stack at 5000 K, held it at 3200 K for 4.5 ps, cooled it to 1400 K in 9 ps and then to 100 K, and relaxed it. r²SCAN at 500 eV (PAW, Γ point, dipole correction) then relaxed it for up to 12 steps, towards 0.12 eV/Å. Atoms tagged 0 stayed where the potentials put them, and those tagged 2 moved as one body. The undoped stacks' and crystalline oxides' values were calculated beforehand in the DFT code, with the same PAW files. A threshold shift is the vacuum step of a blank, which is the same stack with a layer of HfO₂, less this stack's.", "check_against_measurements": "This method missed its check: for six elements, differences between mean shifts were 0.32 V off, where 0.25 was allowed and predicting no change gives 0.44. That supports a large change's direction, and not its size. The other quantities are unchecked. No measured shift was compared for Ge. No measured shift was compared for Mo.", "limits": "There is no silicon channel, gate metal or fixed charge, and the layer was put at the interface by hand. The potentials have no explicit long-range electrostatics. PET-MAD's energies favour large dipoles more than r²SCAN's do, so it probably exaggerates differences between layers. The slab's free faces can set its gap. The melt's height is fixed by an assumed volume for each oxide, which the added thickness mostly repeats.", "note": "This is one small glass. Its step scatters from glass to glass by 0.6 to 1.2 V, depending on the layer, so only the mean of many is a prediction. A state's shares are as the DFT code divides it among the atoms, and another division would give other shares.", "zero_of_the_shifts": "The blank only adds HfO₂ to HfO₂, which should shift nothing, yet its vacuum step lies 0.26 ± 0.05 V from that of the stack with no layer, for an unknown cause. So the zero of these shifts is unsure by about that much, and those from the blank were mostly more negative than the measured ones. This layer's mean shift is negative from the blank and positive from the stack with no layer, so the calculation doesn't show which way it moves a threshold.", "threshold_shift_of_all_cells_V": {"mean": -0.179, "standard_error": 0.084, "cells": 123, "mean_from_the_stack_with_no_layer": 0.086}, "r2SCAN": {"vacuum_step_hafnia_less_silica_eV": -2.113, "slab_gap_eV": 3.05, "highest_filled_state_shares": {"O": 0.96, "Si": 0.0, "Hf": 0.01, "Mo": 0.03, "Ge": 0.0}, "lowest_empty_state_shares": {"O": 0.41, "Si": 0.0, "Hf": 0.01, "Mo": 0.57, "Ge": 0.0}, "threshold_shift_V": 0.255, "largest_force_left_eV_per_angstrom": 0.101, "dopants": {"Ge": {"effective_coordination_number": 4.4, "oxygen_bond_angstrom": 1.789, "share_of_its_oxygens_on_Si": 0.33, "share_of_its_oxygens_on_Hf": 0.56}, "Mo": {"effective_coordination_number": 3.88, "oxygen_bond_angstrom": 1.783, "share_of_its_oxygens_on_Si": 0.08, "share_of_its_oxygens_on_Hf": 0.5}}, "Si_O_Si_bridges": 45, "oxygens_on_one_Si": 6, "O_O_bonds": 0}, "structure_from_the_learned_potentials": {"cell_angstrom": [10.5, 10.5, 31.0], "elements": "O O Si O Si O O O O O Si Si O O O O O O O Si O O Si O O O O O Si O O O O Si O Si O Si O O Si O O O Si O O O Si O Si Si Si Si Si O O O O O O O O O Si Si Si Si O Si O Si Hf O O O Hf Hf O O O O O O Hf Hf O O O O O O O O O O O O O O O Hf Hf O O Hf Hf O O Hf Hf O O O Hf O O Hf Hf Hf O Hf O O O O O Hf O O Hf Hf O Hf O O O O Hf Hf O O Hf Hf O O O O Mo O O O Ge Mo Mo Mo Mo Mo O O O O O O O Ge O O O O O O O O", "tags": "000100110111100000111011001101010000010101100100101111111100111110000000112212212121222121111221222222112111122221221122112121122211211112121112111111111111111111111111111111", "positions_angstrom": [[3.497, 2.172, 6.506], [4.709, 10.22, 8.833], [0.591, 2.062, 8.868], [7.424, 2.549, 9.561], [2.102, 1.363, 6.516], [1.678, 7.81, 5.408], [0.615, 2.213, 10.468], [3.279, 3.74, 11.716], [9.574, 1.588, 8.524], [8.54, 0.47, 10.741], [6.959, 4.027, 9.964], [9.421, 5.284, 11.594], [5.717, 3.929, 10.972], [1.025, 2.388, 5.851], [9.637, 4.157, 6.599], [4.038, 8.484, 6.06], [7.383, 0.137, 8.475], [5.687, 0.768, 6.666], [4.941, 8.361, 10.648], [4.516, 4.755, 11.668], [10.317, 6.02, 10.451], [10.448, 8.305, 9.141], [4.689, 0.984, 9.863], [8.147, 4.689, 10.809], [1.365, 6.654, 7.789], [8.922, 6.267, 8.22], [8.29, 7.705, 10.342], [2.351, 7.854, 10.059], [2.509, 8.99, 6.166], [9.376, 9.18, 12.402], [2.26, 10.498, 5.641], [3.388, 1.316, 10.77], [4.19, 7.248, 8.437], [8.236, 1.189, 9.343], [9.948, 6.637, 5.874], [6.011, 10.142, 7.808], [7.526, 5.428, 6.18], [3.896, 7.361, 10.006], [5.747, 3.474, 6.581], [4.556, 9.506, 12.892], [4.978, 2.168, 7.121], [8.876, 6.513, 12.565], [10.244, 4.043, 12.257], [4.911, 2.234, 8.764], [9.001, 5.64, 6.728], [6.909, 8.593, 12.24], [5.216, 6.1, 6.541], [1.629, 1.094, 8.065], [0.303, 2.517, 12.036], [0.963, 3.523, 8.228], [5.609, 9.372, 11.682], [9.489, 7.056, 9.489], [7.363, 0.146, 14.907], [3.143, 2.205, 12.132], [8.369, 7.962, 11.951], [4.045, 5.946, 10.713], [0.935, 6.614, 18.069], [1.678, 2.141, 12.782], [6.573, 4.87, 8.634], [2.074, 9.091, 7.719], [7.604, 0.403, 13.323], [5.766, 0.367, 10.977], [9.818, 1.442, 12.707], [3.269, 10.005, 15.218], [8.85, 0.23, 12.299], [6.244, 4.941, 7.027], [4.938, 7.596, 7.069], [1.471, 7.997, 8.714], [6.199, 8.6, 7.341], [1.042, 6.544, 6.19], [1.518, 5.007, 5.906], [0.704, 3.779, 6.626], [9.723, 8.866, 21.462], [1.99, 3.898, 17.53], [6.326, 6.523, 23.776], [9.826, 4.0, 23.586], [6.456, 4.034, 21.517], [8.075, 5.407, 24.068], [8.071, 9.286, 25.522], [8.024, 10.379, 21.906], [6.325, 3.998, 23.585], [8.237, 5.078, 21.95], [2.825, 6.522, 23.778], [1.034, 10.297, 21.973], [4.575, 5.408, 24.068], [1.074, 0.16, 24.054], [8.078, 6.848, 25.588], [9.891, 2.337, 19.877], [9.824, 1.279, 23.768], [7.899, 7.171, 18.131], [10.181, 9.087, 17.633], [9.602, 7.2, 19.842], [4.635, 5.181, 21.961], [4.572, 9.287, 25.526], [4.575, 6.847, 25.592], [2.969, 5.142, 20.034], [6.322, 9.251, 23.573], [4.573, 4.034, 25.538], [9.825, 6.525, 23.766], [4.573, 1.592, 25.583], [9.825, 9.254, 23.571], [6.326, 7.997, 25.159], [4.555, 6.55, 20.406], [4.48, 10.478, 21.835], [2.825, 9.248, 23.572], [7.189, 7.424, 16.102], [9.89, 3.804, 21.446], [1.003, 2.58, 21.841], [7.857, 7.896, 21.419], [1.074, 5.408, 24.067], [9.825, 7.995, 25.154], [1.076, 4.034, 25.539], [1.074, 1.591, 25.585], [9.755, 3.214, 17.055], [2.825, 7.997, 25.159], [2.824, 1.274, 23.767], [2.598, 2.351, 20.04], [4.33, 1.199, 19.841], [9.825, 2.741, 25.166], [6.324, 2.74, 25.165], [2.702, 10.368, 19.988], [1.032, 1.064, 20.391], [8.073, 4.033, 25.541], [6.491, 5.512, 20.037], [2.823, 3.998, 23.583], [0.14, 4.561, 19.584], [0.982, 7.848, 21.512], [4.573, 0.158, 24.053], [1.07, 6.846, 25.589], [6.324, 1.275, 23.77], [8.149, 1.114, 20.127], [2.881, 3.732, 21.46], [8.074, 1.592, 25.587], [2.775, 9.013, 21.47], [8.073, 1.426, 15.677], [9.756, 10.281, 20.039], [4.555, 7.918, 21.858], [1.073, 9.286, 25.525], [1.249, 6.34, 20.114], [8.074, 0.161, 24.053], [4.85, 2.764, 21.173], [2.902, 7.606, 19.96], [6.172, 9.284, 21.435], [2.824, 2.74, 25.163], [6.427, 6.89, 14.358], [5.702, 2.753, 16.326], [9.269, 6.954, 16.122], [2.895, 8.504, 17.515], [9.884, 7.44, 17.731], [0.963, 1.454, 18.225], [3.836, 4.458, 15.522], [7.739, 4.434, 16.331], [4.389, 0.232, 14.09], [7.401, 2.815, 16.726], [3.706, 3.231, 16.855], [0.477, 3.152, 18.227], [4.072, 9.472, 16.831], [4.856, 6.035, 14.878], [1.053, 5.152, 21.886], [3.054, 1.862, 16.159], [6.287, 0.307, 20.001], [4.458, 2.89, 18.456], [7.93, 2.632, 21.389], [5.761, 0.325, 15.159], [7.836, 9.227, 15.45], [7.569, 6.988, 19.874], [4.878, 5.197, 13.156], [5.598, 8.569, 16.781], [4.41, 0.288, 17.982], [3.669, 7.231, 14.88], [5.986, 7.969, 19.784], [5.594, 6.039, 16.547], [7.521, 2.302, 18.473], [4.164, 1.76, 13.31]]}, "structure_after_r2SCAN": {"cell_angstrom": [10.5, 10.5, 31.0], "elements": "O O Si O Si O O O O O Si Si O O O O O O O Si O O Si O O O O O Si O O O O Si O Si O Si O O Si O O O Si O O O Si O Si Si Si Si Si O O O O O O O O O Si Si Si Si O Si O Si Hf O O O Hf Hf O O O O O O Hf Hf O O O O O O O O O O O O O O O Hf Hf O O Hf Hf O O Hf Hf O O O Hf O O Hf Hf Hf O Hf O O O O O Hf O O Hf Hf O Hf O O O O Hf Hf O O Hf Hf O O O O Mo O O O Ge Mo Mo Mo Mo Mo O O O O O O O Ge O O O O O O O O", "tags": "000100110111100000111011001101010000010101100100101111111100111110000000112212212121222121111221222222112111122221221122112121122211211112121112111111111111111111111111111111", "positions_angstrom": [[3.497, 2.172, 6.506], [4.709, 10.22, 8.833], [0.591, 2.062, 8.868], [7.414, 2.544, 9.565], [2.102, 1.363, 6.516], [1.678, 7.81, 5.408], [0.636, 2.224, 10.466], [3.363, 3.879, 11.872], [9.574, 1.588, 8.524], [8.539, 0.485, 10.753], [6.971, 4.029, 9.962], [9.422, 5.294, 11.59], [5.768, 3.959, 11.024], [1.025, 2.388, 5.851], [9.637, 4.157, 6.599], [4.038, 8.484, 6.06], [7.383, 0.137, 8.475], [5.687, 0.768, 6.666], [4.793, 8.488, 10.738], [4.633, 4.847, 11.753], [10.321, 6.045, 10.463], [10.448, 8.305, 9.141], [4.691, 1.001, 9.864], [8.181, 4.695, 10.766], [1.365, 6.654, 7.789], [8.922, 6.267, 8.22], [8.279, 7.713, 10.332], [2.336, 7.809, 10.06], [2.509, 8.99, 6.166], [9.358, 9.18, 12.406], [2.26, 10.498, 5.641], [3.435, 1.435, 10.802], [4.19, 7.248, 8.437], [8.236, 1.189, 9.343], [9.948, 6.637, 5.874], [6.011, 10.142, 7.808], [7.526, 5.428, 6.18], [3.9, 7.394, 10.016], [5.747, 3.474, 6.581], [4.657, 9.627, 13.047], [4.978, 2.168, 7.121], [8.839, 6.518, 12.552], [10.236, 4.047, 12.255], [4.911, 2.234, 8.764], [9.001, 5.64, 6.728], [6.888, 8.619, 12.211], [5.216, 6.1, 6.541], [1.629, 1.094, 8.065], [0.335, 2.536, 12.029], [0.963, 3.523, 8.228], [5.583, 9.441, 11.737], [9.487, 7.061, 9.485], [7.45, 0.418, 14.965], [3.2, 2.318, 12.168], [8.347, 7.975, 11.939], [4.183, 6.022, 10.772], [0.918, 7.204, 18.443], [1.721, 2.224, 12.775], [6.573, 4.87, 8.634], [2.074, 9.091, 7.719], [7.673, 0.488, 13.362], [5.762, 0.409, 10.994], [9.904, 1.413, 12.697], [3.389, 10.315, 15.435], [8.882, 0.244, 12.303], [6.244, 4.941, 7.027], [4.938, 7.596, 7.069], [1.471, 7.997, 8.714], [6.199, 8.6, 7.341], [1.042, 6.544, 6.19], [1.518, 5.007, 5.906], [0.704, 3.779, 6.626], [9.681, 9.433, 21.823], [2.103, 4.398, 17.788], [6.302, 7.065, 24.134], [9.802, 4.542, 23.944], [6.427, 4.59, 21.869], [8.052, 5.949, 24.426], [8.048, 9.828, 25.88], [8.014, 10.938, 22.251], [6.302, 4.54, 23.942], [8.218, 5.602, 22.316], [2.802, 7.064, 24.135], [1.016, 10.862, 22.329], [4.551, 5.95, 24.426], [1.05, 0.702, 24.412], [8.055, 7.39, 25.946], [9.89, 2.895, 20.222], [9.801, 1.821, 24.126], [7.836, 7.643, 18.421], [10.063, 9.578, 17.877], [9.524, 7.746, 20.155], [4.61, 5.73, 22.319], [4.549, 9.829, 25.884], [4.552, 7.389, 25.949], [2.959, 5.718, 20.401], [6.299, 9.793, 23.93], [4.55, 4.576, 25.895], [9.802, 7.067, 24.124], [4.549, 2.134, 25.94], [9.802, 9.796, 23.928], [6.302, 8.539, 25.516], [4.54, 7.129, 20.78], [4.456, 11.024, 22.21], [2.802, 9.79, 23.93], [7.221, 7.77, 16.313], [9.881, 4.358, 21.781], [0.993, 3.137, 22.19], [7.828, 8.454, 21.76], [1.05, 5.95, 24.425], [9.802, 8.537, 25.511], [1.052, 4.576, 25.897], [1.051, 2.133, 25.943], [9.87, 3.832, 17.374], [2.802, 8.539, 25.517], [2.801, 1.816, 24.124], [2.573, 2.936, 20.345], [4.313, 1.748, 20.115], [9.802, 3.283, 25.524], [6.301, 3.282, 25.522], [2.69, 10.942, 20.343], [1.014, 1.627, 20.741], [8.05, 4.575, 25.898], [6.473, 6.086, 20.406], [2.8, 4.54, 23.941], [0.184, 5.097, 19.923], [0.938, 8.42, 21.835], [4.55, 0.7, 24.41], [1.047, 7.388, 25.946], [6.301, 1.817, 24.128], [8.149, 1.656, 20.389], [2.874, 4.283, 21.796], [8.051, 2.134, 25.944], [2.754, 9.586, 21.826], [8.135, 1.756, 15.682], [9.752, 10.818, 20.377], [4.547, 8.48, 22.222], [1.05, 9.828, 25.882], [1.243, 6.908, 20.461], [8.051, 0.703, 24.411], [4.816, 3.327, 21.472], [2.888, 8.182, 20.33], [6.159, 9.868, 21.787], [2.801, 3.282, 25.52], [6.607, 7.171, 14.508], [5.717, 2.955, 16.564], [9.271, 7.31, 16.474], [3.014, 8.847, 17.761], [9.826, 7.931, 18.059], [0.942, 1.999, 18.568], [3.982, 4.71, 15.659], [7.738, 4.653, 16.382], [4.476, 0.396, 14.193], [7.431, 3.047, 16.828], [3.72, 3.618, 17.076], [0.561, 3.718, 18.558], [4.148, 9.884, 17.105], [5.045, 6.262, 14.915], [1.017, 5.717, 22.236], [3.033, 2.215, 16.482], [6.256, 0.897, 20.365], [4.504, 3.309, 18.686], [7.865, 3.199, 21.607], [5.86, 0.642, 15.208], [7.901, 9.544, 15.627], [7.544, 7.56, 20.188], [5.088, 5.342, 13.223], [5.664, 8.982, 16.99], [4.436, 0.662, 18.318], [3.826, 7.405, 14.796], [5.972, 8.557, 20.125], [5.655, 6.392, 16.651], [7.671, 2.561, 18.58], [4.198, 1.879, 13.365]]}, "run_times": ["melt and quench of 2 cells with the learned potential PET-MAD, 64 runs (174 atoms): 3,781 to 7,024 s each on 4 vCPUs (AMD EPYC, Intel Xeon).", "r²SCAN relaxation, 128 runs (174 atoms): 132 to 1,080 s each on 16 vCPUs (AMD EPYC, Intel Xeon).", "HSE06 single point, 3 runs (174 atoms): 662 to 1,084 s each on 16 vCPUs (AMD EPYC, Intel Xeon)."]}